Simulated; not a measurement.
{"fragment": "CH3CHCH2", "formula": "C3H6", "face": "δ-Ni₂Si(100)", "about": "Part of a network of reactions for the thermal atomic layer deposition of Ni2Si on itself. The slab was cut from the crystal at rev-vdW-DF2's lattice (a = 5.016, b = 3.715, c = 7.040 Å), and is 6.9 Å thick, with its lowest 44% of atoms held and Ni outermost. In rev-vdW-DF2 it had the lowest surface energy, by only 1 to 3%, of 57 endings of 9 low-index faces that aren't polar, each in its smallest cell, at chemical potentials midway between those of the film's equilibria with its two neighbouring solids. In rev-vdW-DF2's tests of this slab with Cl, CO and an adatom, a finer k-mesh than the energies' moved an energy of adsorption by up to 0.007 eV (0.5%), a wider cell (where the site was the same) by 0.009 eV (0.7%), and more held layers by 0.07 eV (5.0%), where the percentages are of those energies' mean size. The film is taken to be this form of the crystal, though it may grow in another, or be amorphous.", "method": "Plane-wave PAW DFT. rev-vdW-DF2 made the structures and vibrations, from starts that learned potentials proposed, and r²SCAN+rVV10, optB88-vdW and RPBE are single points on those structures. optB88-vdW is close kin to rev-vdW-DF2, so their agreement shows little, and RPBE has no dispersion, so it binds large fragments too weakly. A star marks what is adsorbed. Each fragment is alone in its cell on a clean face, where a film that grows is crowded and rough. Energies are electronic, with no zero-point energy unless they say so. The slab is Ni48Si24, with its lowest 32 atoms held, in a cell of 1.05 nm² by 22.5 Å, with a dipole correction. Its k-mesh is 2×2 shifted for structures and 3×3 for energies, which are extrapolated from a Gaussian smearing of 0.2 eV. Each energy had a search for lower electronic states. rev-vdW-DF2's also tested for a magnet, and the other methods have spin only where it found one. Free molecules and solids were relaxed in rev-vdW-DF2 too, in cells and meshes of their own, and each method has one cutoff for them and the slab. Atoms count as bonded within 1.22 times the sum of their covalent radii plus 0.1 Å, and hollows of different stacking aren't told apart. Wavenumbers are with the slab held still, so by the reduced mass the stretch of a bond to one of its atoms is too low, by up to about half where that atom is much the lighter.", "search": "The learned potential PET-MAD relaxed 112 starts, which were made by docking it at random sites. It then tried 64 changes to the lowest. Another learned potential relaxed 144 more starts. DFT relaxed 4 of the proposed structures.", "known_errors": ["Against 9 binding energies of H, O and small molecules on Ru, Rh and Ir, derived from measurements, the mean absolute error was 0.33 eV (29% of the mean size) in rev-vdW-DF2, 0.49 (43%) in r²SCAN+rVV10, 0.33 (29%) in optB88-vdW and 0.29 (25%) in RPBE. In rev-vdW-DF2, all of them were too strong. RPBE's error is mostly that of NH₃ and two alkanes, which it binds too weakly or not at all. In rev-vdW-DF2, 7 differences between them of over 0.2 eV (0.61 on average) were 25% off, and 100% had the right sign. So rev-vdW-DF2 missed our pass mark (0.2 eV and 25%, with differences under 50% off and 85% right in sign). Trends between faces are barely tested. No measured case had a halogen, a precursor or a large ligand, or was on Mo or a compound.", "A random 75 early fragments were searched again, about three times as hard and from another seed. In rev-vdW-DF2 that found a state over 0.1 eV lower (3% of a mean formation energy) in 6 of them, by at most 0.8 eV. The larger ones among them had had about 50 to 65 starts on PET-MAD, where later ones have 112."], "adsorption_energy_eV": {"reaction": "CH3CHCH2(g) → CH3CHCH2*", "rev-vdW-DF2": -1.38, "r²SCAN+rVV10": -1.55, "optB88-vdW": -1.37, "RPBE": -0.62, "range": "0.93 eV, 76% of their mean size (0.18 eV without RPBE)", "signs": "agree"}, "formation_energy_eV": {"reaction": "3 CH4(g) → CH3CHCH2* + 3 H2(g)", "rev-vdW-DF2": 1.45, "r²SCAN+rVV10": 1.62, "optB88-vdW": 1.43, "RPBE": 2.42, "range": "0.99 eV, 57% of their mean size (0.19 eV without RPBE)", "signs": "agree"}, "desorption": {"about": "Whole, by detailed balance with an ideal gas, assuming that every collision sticks with no barrier, on 15 sites a nm². It may react sooner. The adsorbate's atoms vibrate harmonically on a rigid slab, with imaginary modes and those under 50 cm⁻¹ raised to that, which understates the entropy of what is loosely bound.", "°C": [200, 300, 400], "rev-vdW-DF2_zero_point_change_on_adsorbing_eV": 0.05, "free_energy_of_adsorption_at_10_Pa_eV": {"rev-vdW-DF2": [-0.1, 0.15, 0.4], "r²SCAN+rVV10": [-0.27, -0.02, 0.23], "optB88-vdW": [-0.09, 0.16, 0.42], "RPBE": [0.66, 0.91, 1.16]}, "log10_rate_constant_per_s": {"rev-vdW-DF2": [3.0, 5.4, 7.0], "r²SCAN+rVV10": [1.2, 3.9, 5.8], "optB88-vdW": [3.1, 5.5, 7.1], "RPBE": [11.1, 12.1, 12.7], "range": [9.9, 8.2, 6.9], "range_without_RPBE": [1.9, 1.6, 1.3]}}, "in_rev-vdW-DF2": {"bonded": "C to 1 Ni (×2)", "bonds_to_the_slab_Å": {"C1–Ni(s)": [2.06], "C4–Ni(s)": [2.11]}, "own_bonds_Å": {"C1–H2": 1.09, "C1–H3": 1.09, "C1–C4": 1.4, "C4–H5": 1.1, "C4–C6": 1.5, "C6–H7": 1.1, "C6–H8": 1.1, "C6–H9": 1.1}, "bader_charge_e": -0.07, "bader_charges_e": {"C1": -0.12, "H2": 0.04, "H3": 0.03, "C4": -0.09, "H5": 0.03, "C6": 0.03, "H7": 0.01, "H8": 0.01, "H9": -0.0}, "work_function_eV": {"clean": 4.95, "with_it": 4.51}, "d_band_centre_of_the_bonded_atoms_when_clean_eV": -1.33, "largest_move_of_a_slab_atom_Å": 0.13, "wavenumbers_cm-1": "50 70 82 191 232 307 397 420 712 874 895 905 944 1016 1145 1228 1350 1376 1412 1430 1494 2911 2963 2997 3025 3030 3109", "poses_and_their_eV_above_it_on_the_structures_mesh": [["C to 1 Ni (×2)", 0.0], ["C to 1 Ni (×2)", 0.02]], "structure_Å": "C1 0.00 0.00 2.11; H2 -0.42 1.00 2.24; H3 1.06 -0.10 2.35; C4 -0.82 -1.13 2.09; H5 -1.90 -0.97 2.16; C6 -0.33 -2.49 2.49; H7 -0.87 -3.31 1.99; H8 -0.47 -2.62 3.58; H9 0.74 -2.61 2.28; Ni(s) -0.31 -0.52 0.13"}, "run_times": ["a search for a fragment's poses with the learned potential PET-MAD (81 atoms): 668 s on 16 vCPUs (AMD EPYC).", "relaxations with a learned potential, and not DFT (81 atoms): 31 s on one shared H100.", "rev-vdW-DF2 relaxation of a slab, 5 runs (72 to 81 atoms): 23 to 120 s each on 16 vCPUs (AMD EPYC).", "rev-vdW-DF2 single point on a slab, with a search for lower electronic states, 3 runs (72 to 81 atoms): 21 to 201 s each on 16 vCPUs (AMD EPYC).", "r²SCAN+rVV10 single point on a slab, with a search for lower electronic states, 2 runs (72 to 81 atoms): 89 to 160 s each on 16 vCPUs (AMD EPYC).", "optB88-vdW single point on a slab, with a search for lower electronic states, 2 runs (72 to 81 atoms): 32 to 73 s each on 16 vCPUs (AMD EPYC).", "RPBE single point on a slab, with a search for lower electronic states, 2 runs (72 to 81 atoms): 26 to 32 s each on 16 vCPUs (AMD EPYC).", "rev-vdW-DF2 force constants of an adsorbate by finite differences in the DFT code, 2 runs (81 atoms): 249 to 542 s each on 16 vCPUs (AMD EPYC)."]}